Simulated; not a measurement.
{"formula": "NaI3O8", "space_group": "P-4", "property": "point defect", "of": {"defect": "F on O's site", "site": ["O", "4h", 0.2682, 0.4272, 0.7873]}, "method": {"name": "r²SCAN supercell at one k-point, searched from several starting structures in PBEsol, corrected for its size, and set against HSE06's band edges", "program": "VASP 6.6.1, with our DFT code for the band edges and the permittivity, and pydefect 0.10.1 for the correction"}, "notes": ["The band edges are HSE06's, by our DFT code, 4.6 eV apart. Aligned by the mean electrostatic potential, HSE06's valence-band top lies 0.65 eV below r²SCAN's, and its conduction-band bottom 0.29 eV above r²SCAN's, whose gap is 3.72 eV with the supercell's settings. These values leave out spin–orbit coupling, which narrows the ground state's gap by 0.09 eV. Unless it is said below, a deep level stays put while those edges move, so its depth changes by that edge's shift.", "Only the nearest neighbours are listed, so longer bonds may be left out.", "The remaining notes are on the crystal's structure and ground state.", "The gap in r²SCAN is typically 20 to 30% too narrow, by our tests."], "caution": "Some of these results are doubtful; see the notes after them.", "values": {"stable_charges": null, "transition_levels": null, "formation_energy_with_fermi_level_at_valence_band_top_eV": null, "formation_energy_with_fermi_level_in_mid_gap_eV": null}, "structure": {"cell": {"a": 8.15, "c": 5.766}, "sites": [["Na", "1a", 0, 0, 0], ["Na", "1c", 0.5, 0.5, 0], ["I", "2g", 0, 0.5, 0.1059], ["I", "4h", 0.23, 0.2482, 0.613], ["O", "4h", 0.0133, 0.2257, 0.6583], ["O", "4h", 0.0891, 0.7343, 0.1412], ["O", "4h", 0.1675, 0.4472, 0.3017], ["O", "4h", 0.2682, 0.4272, 0.7873]], "relaxed_in": "r²SCAN", "starting_structure": "a calculated one from the Materials Project"}, "ground_state": {"method": "r²SCAN", "program": "our DFT code", "energy_above_hull_meV_per_atom": 0, "magnetic_order": "none"}, "notes_on_the_results": {"notes": ["Charges from +1 to −3 were calculated, in a supercell of 48 atoms whose images lie 10.0 Å apart. There, at one mean-value k-point, away from Γ, VASP relaxed 19 defect structures with PBEsol, and then, with r²SCAN, the best at each charge that the defect held. A relaxation stops, often at its first step in the second functional, once it is predicted to gain under 4 meV more in the first or 8 meV in the second, and that gain is counted. One that runs out of steps may have up to 50 meV left. The size correction (after Kumagai and Oba) uses a static permittivity of 7.1 to 17.6 by axis. Of three sites it is on the one that is lowest at a charge of +1, by 0.24 and 0.34 eV in PBEsol. Its other charges were started only there, and on another site its levels may differ. Of the four sites that O has, only three were calculated.", "The defect's levels aren't settled, since at a charge of −2 and −3 the whole cell rearranged. Started from the same rearrangement, the perfect supercell gains nothing that matters in PBEsol, so the rearrangement is the defect's own, and reaches too far for this cell.", "The study goes on without counting those runs of the defect, so none of the numbers below is settled. That leaves no calculated state at a charge of −2 and −3, though one there may be stable. It may lie far lower, so any formation energy below may be far too high, and any charge beyond those that were calculated is a guess. As the Fermi level rises through the gap, the defect's charge goes from +1 to −1. (+1/−1) lies 2.77 eV above the valence-band top and 1.88 eV below the conduction-band bottom. It takes more than one electron at once (negative U), and there the charge 0 lies 0.18 eV higher. A missing state could only deepen the donor level.", "At a charge of +1, it has 1 I at 2.01 Å and 1 Na at 2.36 Å, where O had 1 I at 1.80 Å and 1 Na at 2.33 Å. At a charge of −1, it has 1 I at 2.15 Å, 1 Na at 2.20 Å and 1 O at 2.58 Å, where O had 1 I at 1.80 Å and 1 Na at 2.33 Å (of which 1 I is now 2.91 Å away), and lies 1.0 Å off the site, and 2 O atoms have moved 1.0 Å off their sites.", "Formation energy, not settled: 0.83 eV with the Fermi level in mid-gap (−1.49 eV at the valence-band top and −0.60 eV at the conduction-band bottom), with chemical potentials, counted from the elements at 0 K, of −2.13 eV for F and 0.00 eV for O, in equilibrium with solid NaIO₃ from the Materials Project and solid NaIO₂F₂ from the Materials Project. By these energies the crystal can't form from I₂ and O₂ at 1000 K and 1 bar (−1.06 eV for I and −1.10 eV for O), so the growth that needs the least of those gases is taken, whether or not it is the best. Where the energy is below zero, the defect would form until it had moved the Fermi level.", "At a charge of −1 the defect can capture a hole from the valence-band top, which frees 2.59 eV. Its luminescence isn't settled, since its levels aren't, so these numbers are only for information. The atoms then move, by 10.2 amu^½ Å in mass-weighted distance, and give 1.25 eV to phonons, so the emission peaks at 1.33 eV. Of that relaxation, 0.36 eV is the correction for the cell's size, mostly for the ions' polarisation beyond it. The motion and its forces are only those within the cell. By the forces that set off that motion, the phonons' mean energy is 36 meV, and so the Huang–Rhys factor is 35. That makes the band 0.50 eV wide at half its height in the cold, and 0.64 eV at 300 K. The two states' parabolas cross 0.36 eV up, which is the classical barrier to capture without light. Any error in HSE06's gap passes into these energies. This capture is at the level (0/−1), 2.59 eV above the valence-band top and 2.06 eV below the conduction-band bottom. That isn't among the levels above, since the state at a charge of 0 misses being stable by 0.18 eV where it comes nearest. In that state, with one unpaired electron and 65% of the atoms' spin on one I and one O, it has 1 Na at 2.23 Å and 2 I at 2.33 to 2.62 Å, where O had 1 I at 1.80 Å and 1 Na at 2.33 Å, and lies 0.3 Å off the site.", "At a charge of −2 and −3 at least one starting structure didn't settle, or rearranged the whole cell, and is left out.", "These further numbers aren't settled. States at a charge of −2 and −3 aren't counted, since the whole cell rearranged. If they are counted, then by r²SCAN's own states, at +1, 0, −1, −2 and −3, (−1/−3) lies 1.61 eV below the conduction-band bottom, and the uncounted state at a charge of −2 misses being stable by 0.67 eV."], "on_the_method": {"known_error": "Twenty donors' levels were 0.15 eV from measured ones on average, but the seven deeper than 0.1 eV were 0.4 off and the worst 1.4; formation energies were 0.5 eV off for Schottky and Frenkel pairs, nearly all in halides, and a like calculation of neutral oxygen vacancies was 0.8 eV off."}}, "run_times": {"this_property": ["Our DFT code, r²SCAN single point (24 atoms, 24 k-points): 20 s on 4 vCPUs (Intel Xeon).", "Our DFT code, HSE06 single point with band energies (24 atoms, 16 k-points, bands at 2 k-points): 1.9 min on 16 vCPUs (AMD EPYC).", "Our DFT code, r²SCAN single point with band energies (24 atoms, 54 k-points, bands at 4 k-points): 25 s on 4 vCPUs (AMD EPYC).", "Our DFT code, r²SCAN DFPT Γ-point phonons, permittivity and Born charges with their ground state (24 atoms, 24 k-points, 96-point k-mesh for the field's response in a reduced basis): 22 min on 16 vCPUs (Intel Xeon).", "pydefect, finite-size charge corrections, 21 runs: 1 to 3 s each on 4 vCPUs, summing to 33 s.", "Its runs, timed or not, include those on the perfect crystal, and any on an element, but not those behind its hull of competing phases."]}}